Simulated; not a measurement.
{"property": "energy of a planar fault in a random alloy", "host": "Al", "host_structure": "fcc", "alloy": "Al(1−x)Cu(x) at x = 0.083", "fault": "intrinsic stacking fault on (1 1 1)", "series": ["The intrinsic stacking fault on (1 1 1) in fcc Al(1−x)Cu(x)", "The intrinsic stacking fault on (1 1 1) in fcc Al with a guest on a twelfth of the sites of Al"], "definition": "The energy is the excess over the same cell before it slips, for each unit of area. It's the mean over six planes, each slipped in turn, with no atoms changing places, and so with no segregation. The alloy is taken as random, in the host's structure, and needn't be stable so.", "method": "r²SCAN, with plane waves and PAW, in a leaning periodic cell of 72 atoms with no vacuum, and one fault in its 14 Å. The cell is a special quasirandom one of our own making, with as many guests in each plane, annealed so that their pairs, and the changes in those on slipping, are near a random alloy's. Its volume and atoms were relaxed. After each slip the atoms and the cell's height relaxed again. The plane waves faded out smoothly about a cutoff of 450 eV, with Gaussian smearing of 0.2 eV, and energies are taken to zero width. It was relaxed on 4×4×3 k-points, and its energy is on 9×9×6. The DFT code's search for lower electronic states ran on each final structure, on the coarser mesh, and included magnetic ones. PBEsol and RPBE repeated every slip as single points on r²SCAN's structures, at 360 and 360 eV. The structures were scaled by 1.005 for PBEsol and 1.018 for RPBE, which brings the pure host to that functional's own volume. There is no spin–orbit coupling, and no vibration or temperature. r²SCAN took 3 such cells, from different seeds, and the energy is their mean. The other methods took the first alone, and add r²SCAN's change from that to the mean. The details below are the first's.", "known_errors": "The changes from the pure host missed their check against six measured alloys, of Cu, Ag, Ni and Ge. All fell, as measured, but five fell too far, and the median error was 91% (19 mJ/m²). In Cu that can take the energy below zero, where the measured ones stay positive. The one semiconductor was GeSi, whose measured change is within its own error. Real alloys needn't be random. Denser k-meshes moved three metallic alloys' energies by about 2 mJ/m² or less, which is up to a third of a small one. Six pure metals in this short cell were within 3 mJ/m² of their own records, which is 16% for Ag. Dilute cells from different seeds can be alike, and then understate the error. ", "fault_energy_mJ_per_m2": {"r2SCAN": 194, "PBEsol": 166, "RPBE": 154}, "agreement": "The methods agree on the sign. They span 40, or 23% of their mean size.", "by_cell_r2SCAN_mJ_per_m2": [194, 194, 194], "by_slip_mJ_per_m2": {"r2SCAN": [192, 205, 190, 181, 196, 199], "PBEsol": [165, 176, 163, 156, 169, 171], "RPBE": [152, 161, 151, 145, 157, 158]}, "standard_deviation_of_single_slips_r2SCAN_mJ_per_m2": 8.0, "at_the_fault_r2SCAN": {"on_the_coarser_mesh_mJ_per_m2": 197, "expansion_along_the_normal_ang": 0.04, "bonds_across_a_plane": {"Al–Al": {"count": 30.3, "mean_ang": 2.826}, "Al–Cu": {"count": 5.3, "mean_ang": 2.809}, "Cu–Cu": {"count": 0.3, "mean_ang": 2.952}}}, "before_the_slip_r2SCAN": {"a_ang": 3.959, "a_over_the_host's": 0.9911, "bonds_in_the_cell": {"Al–Al": {"count": 362.0, "mean_ang": 2.809}, "Al–Cu": {"count": 68.0, "mean_ang": 2.754}, "Cu–Cu": {"count": 2.0, "mean_ang": 2.84}}, "cell_ang": [[8.399, -4.849, 0.0], [0.0, 9.699, 0.0], [0.0, 0.0, 13.716]], "atoms_ang": ["Al 1.410 0.812 1.140", "Al 2.830 3.224 1.143", "Al 4.248 0.734 1.086", "Al 5.595 3.222 1.148", "Al 6.948 0.725 1.091", "Al -0.028 8.079 1.144", "Al 1.399 5.656 1.144", "Al 2.808 -1.614 1.141", "Al 4.251 5.734 1.198", "Cu 5.598 -1.611 1.142", "Al 6.951 -3.955 1.193", "Al -0.001 3.233 1.135", "Al 2.840 1.606 3.447", "Al 4.217 4.044 3.455", "Al 5.581 1.611 3.453", "Al 6.983 4.081 3.426", "Al -0.039 6.441 3.424", "Al 1.421 -0.814 3.432", "Al 2.827 6.439 3.446", "Al 4.251 -0.887 3.370", "Cu 5.593 -3.255 3.460", "Al 6.945 -0.879 3.380", "Al -0.006 1.606 3.443", "Al 1.381 4.031 3.432", "Al 0.012 -0.016 5.730", "Al 1.428 2.417 5.729", "Al 2.848 0.031 5.717", "Cu 4.198 2.421 5.721", "Al 5.596 0.042 5.734", "Al 6.956 2.407 5.731", "Al -0.044 4.846 5.736", "Al 1.414 7.264 5.707", "Al 2.805 4.798 5.730", "Al 4.230 -2.427 5.682", "Al 5.580 4.821 5.698", "Al 6.976 -2.446 5.673", "Al 1.413 0.822 8.039", "Al 2.827 3.197 8.001", "Al 4.221 0.831 8.011", "Al 5.605 3.192 7.968", "Cu 6.974 0.799 8.031", "Al -0.027 8.047 7.997", "Al 1.370 5.640 7.999", "Al 2.808 -1.613 7.994", "Al 4.204 5.662 8.003", "Al 5.609 -1.560 8.001", "Al 6.993 -4.035 7.995", "Al -0.031 3.270 7.999", "Cu 2.825 1.624 10.255", "Al 4.194 3.991 10.281", "Al 5.583 1.597 10.267", "Al 6.991 4.047 10.295", "Al -0.015 6.460 10.247", "Al 1.416 -0.767 10.286", "Al 2.808 6.479 10.296", "Al 4.194 -0.761 10.322", "Al 5.600 -3.217 10.300", "Al 6.972 -0.774 10.297", "Al 0.013 1.644 10.297", "Al 1.429 4.007 10.283", "Al -0.031 0.025 12.593", "Al 1.419 2.427 12.542", "Al 2.818 0.037 12.535", "Al 4.205 2.379 12.538", "Cu 5.605 0.020 12.535", "Al 6.965 2.376 12.560", "Al -0.014 4.857 12.547", "Al 1.405 7.297 12.566", "Al 2.824 4.879 12.592", "Al 4.252 -2.330 12.627", "Al 5.591 4.851 12.588", "Al 6.958 -2.343 12.624"]}, "run_times": ["r²SCAN relaxation of the perfect crystal, in the DFT code (1 atoms): 9 s on 8 vCPUs (AMD EPYC).", "r²SCAN relaxation and single point of the perfect alloy, in the DFT code, 3 runs (72 atoms): 541 to 841 s each on 16 vCPUs (AMD EPYC).", "r²SCAN relaxation and single point of the alloy, slipped on one plane, in the DFT code, 18 runs (72 atoms): 405 to 885 s each on 16 vCPUs (AMD EPYC).", "PBEsol search for the perfect crystal's volume, in the DFT code (1 atoms): 4 s on 8 vCPUs (AMD EPYC).", "PBEsol single points on r²SCAN's structures, in the DFT code, 7 runs (72 atoms): 155 to 175 s each on 16 vCPUs (AMD EPYC).", "RPBE search for the perfect crystal's volume, in the DFT code (1 atoms): 5 s on 8 vCPUs (AMD EPYC).", "RPBE single points on r²SCAN's structures, in the DFT code, 7 runs (72 atoms): 164 to 193 s each on 16 vCPUs (AMD EPYC)."]}